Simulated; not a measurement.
{"formula": "NaAg2PuCl6", "space_group": "R-3", "property": "orbital make-up of the electronic states", "method": {"name": "r²SCAN+U (U = 1 eV on Pu), with Löwdin's projections of the states", "program": "dft", "known_error": "We haven't tested it with a U on an f shell, and without a U another choice of orbitals often changes a share by 10 to 60% of itself, and typically moves a centre by 0.1 eV, or by 0.3 for an early metal's d and 0.7 for a metal's p."}, "notes": ["The DFT code projects the states on free atoms' orbitals, made orthogonal by Löwdin's method, and our own script averages over energy, so counts and shares are approximate.", "A shell's centre is the mean energy of the middle 80% of its filled states, over all its element's atoms, and its marks are the means around their 10% and 90% points. Its count includes its share of the bonds, so a formally empty shell has one too.", "Energies are from the valence-band top, and states are counted down to −12 eV, or −17 for Pu 6d and Cl 3p. A shell may have gaps between its marks, so its centre is a mean and needn't be a level. Weight in a distant band can pull a mark far out, and the centre too.", "The U lowers the filled states of the shell that it acts on and raises the empty ones, so these figures depend on its size.", "In reality the 5f states of Pu are much changed by spin–orbit coupling and by correlation, which are left out, so their figures are only a rough guide.", "The shares of the highest filled and the lowest empty state are means over any states that are degenerate with them. Those within 0.3 eV can differ, since a flatter band nearby can outweigh that state.", "The rest of the states lies in shells that aren't named, such as most elements' outer s, or in no orbital, as between the atoms. Most metals' empty p shells aren't projected on, so their neighbours' counts and shares take in part of that weight.", "The d shell of Pu is wide enough to take in part of the neighbours' states, so its weight in the filled states can be too high.", "The remaining notes are on the crystal's structure and ground state.", "With spin–orbit coupling a gap in r²SCAN+U is usually too narrow, so it needn't be nearer the real one than the gap without.", "r²SCAN+U can choose the wrong magnetic order, or give one to a crystal that really has none."], "caution": "The crystal's structure or ground state is in some doubt; see the notes after the results.", "structure": {"cell": {"a": 6.908, "c": 19.331}, "sites": [["Na", "3a", 0, 0, 0], ["Ag", "6c", 0, 0, 0.3106], ["Pu", "3b", 0, 0, 0.5], ["Cl", "18f", 0.0099, 0.317, 0.5874]], "relaxed_in": "r²SCAN+U (U = 1 eV on Pu)", "starting_structure": "a calculated one from the Alexandria database"}, "values": {"filled_shells": {"Ag 4d": {"electrons_per_atom": 9.9, "centre_eV": -2.04, "lower_mark_eV": -3.7, "upper_mark_eV": -0.8}, "Pu 6d": {"electrons_per_atom": 1.8, "centre_eV": null, "lower_mark_eV": null, "upper_mark_eV": -2.1}, "Pu 5f": {"electrons_per_atom": 5.2, "centre_eV": -0.64, "lower_mark_eV": -2.2, "upper_mark_eV": 0.0}, "Cl 3p": {"electrons_per_atom": 5.5, "centre_eV": -2.99, "lower_mark_eV": -4.1, "upper_mark_eV": -1.2}}, "shares_within_0.3_eV_of_the_valence_band_top_percent": {"Pu 5f": 88, "Cl 3p": 8, "Ag 4d": 3, "the rest": 1}, "shares_within_0.3_eV_of_the_conduction_band_bottom_percent": {"Pu 5f": 92, "Cl 3p": 6, "the rest": 2}, "shares_of_the_highest_filled_state_percent": {"Pu 5f": 91, "Cl 3p": 7, "Ag 4d": 1, "the rest": 1}, "shares_of_the_lowest_empty_state_percent": {"Pu 5f": 93, "Cl 3p": 5, "the rest": 2}, "other_spins_edge_below_the_valence_band_top_eV": 0.66, "other_spins_edge_above_the_conduction_band_bottom_eV": 1.31, "top_and_bottom_have_opposite_spins": false}, "ground_state": {"method": "r²SCAN+U", "program": "dft", "energy_above_hull_meV_per_atom": 24, "magnetic_order": "ferromagnetic", "kind_of_order_is_decided_in_this_method": false}, "notes_on_the_results": {"notes": ["Part of Pu 6d lies far down, among the s bands, which pull its lower mark down to −15.1 eV, and can pull its centre too, which comes out at −6.07 eV, so neither is given as a value.", "The remaining notes are on the crystal's structure and ground state.", "The ground state's moments on plutonium are the spins alone, without the orbital moments that spin–orbit coupling brings. The real moments on plutonium, and their order, may be quite different, or they may vanish.", "The magnetic order is undecided, since the lowest states are too close to rank with confidence.", "An order of the f orbitals strains the crystal by up to 0.4%, which is averaged out in the structure that is given.", "The electrons with a U may settle in several states, and this is the lowest that a search found in this cell."]}, "run_times": {"this_property": ["r²SCAN+U single point with density of states (10 atoms, 100 k-points, 900-point k-mesh for the density of states, spin-polarised): 2.5 min on 16 vCPUs (Intel Xeon)."]}}